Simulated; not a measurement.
{"formula": "Ca2Ir2GaAl", "space_group": "Ibam", "property": "plasma frequency and Fermi velocity", "method": {"name": "r²SCAN", "program": "The DFT code and BoltzTraP2 26.3.1", "known_error": "In our tests on 28 metals, its plasma frequencies missed the measured ones by 13% in the median and were mostly too high, most of all in the magnets Fe and FeSn, at 1.7 and 2.6 times the measured."}, "notes": ["BoltzTraP2 interpolated the bands from 7406 irreducible k-points. The sums over the Fermi surface are at 300 K, without spin–orbit coupling. The plasma frequency is Drude's, unscreened. All electrons are taken to have one mean free path λ, which isn't calculated. Correlations that make electrons heavier are left out."], "structure": {"cell": {"a": 5.893, "b": 13.974, "c": 5.908}, "sites": [["Ca", "8j", 0.2461, 0.1743, 0], ["Ir", "8j", 0.2437, 0.4002, 0], ["Ga", "4a", 0, 0, 0.25], ["Al", "4b", 0.5, 0, 0.25]], "relaxed_in": "r²SCAN", "starting_structure": "a calculated one from the Alexandria database"}, "values": {"plasma_frequency_eV": 3.25, "rms_fermi_velocity_1e5_m_per_s": 4.33, "resistivity_times_mean_free_path_1e-16_ohm_m2": 23.2, "lowest_plasma_frequency_eV": 1.78, "highest_plasma_frequency_eV": 3.85, "resistivity_times_mean_free_path_along_best_axis_1e-16_ohm_m2": 18.0, "resistivity_times_mean_free_path_along_worst_axis_1e-16_ohm_m2": 45.4}, "ground_state": {"method": "r²SCAN", "program": "dft", "energy_above_hull_meV_per_atom": 63, "magnetic_order": "none"}, "notes_on_the_results": {"notes": ["The plasma frequency is 3.85 eV along a, 3.70 along c and 1.78 along b, with a root mean square of 3.25. On their own k-mesh, these sums have 0.44 states per eV and atom at the Fermi level.", "The resistivity times λ is 18.0 × 10⁻¹⁶ Ω m² along a, 19.2 along c and 45.4 along b, with a harmonic mean of 23.2."]}, "run_times": {"this_property": ["r²SCAN single point with band energies, 17 runs (12 atoms, 200 k-points): from 10 s (bands at 59 k-points) to 49 s (bands at 1,287 k-points) on 16 vCPUs (AMD EPYC), summing to 8.8 min.", "BoltzTraP2, band interpolation and Boltzmann transport, 5 runs (12 atoms, 6 bands): from 5 s (59 irreducible k-points) to 56 s (2,573 irreducible k-points) on 4 vCPUs (AMD EPYC), summing to 82 s.", "BoltzTraP2, band interpolation and Boltzmann transport (12 atoms, 6 bands, 7,406 irreducible k-points): 2.8 min on 32 vCPUs (AMD EPYC).", "Together these used 3.9 vCPU-hours."]}}